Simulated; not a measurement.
{"formula": "BaMg30MnO32", "space_group": "P4/mmm", "property": "band gap", "method": {"name": "HSE06, without phonons or spin–orbit coupling", "program": "dft", "known_error": "In our tests on eight chalcogenides of divalent manganese, HSE06 missed the measured gap by 0.3 eV on average, and was about 1 eV too narrow in the one oxide."}, "notes": ["Whether the gap is direct is left open, since the calculated cell is nearly 32 copies of a smaller one, whose bands it folds together.", "Excitations within a partly filled d shell can absorb light far below this gap.", "The remaining notes are on the crystal's structure and ground state.", "r²SCAN+U can choose the wrong magnetic order, or give one to a crystal that really has none."], "caution": "The crystal's structure or ground state is in some doubt; see the notes after the results.", "structure": {"cell": {"a": 8.559, "c": 8.562}, "sites": [["Ba", "1a", 0, 0, 0], ["Mg", "1b", 0, 0, 0.5], ["Mg", "1d", 0.5, 0.5, 0.5], ["Mg", "2e", 0, 0.5, 0.5], ["Mg", "2f", 0, 0.5, 0], ["Mg", "4j", 0.2562, 0.2562, 0], ["Mg", "4k", 0.2507, 0.2507, 0.5], ["Mg", "8s", 0.2572, 0, 0.2573], ["Mg", "8t", 0.2498, 0.5, 0.2519], ["Mn", "1c", 0.5, 0.5, 0], ["O", "2g", 0, 0, 0.2786], ["O", "2h", 0.5, 0.5, 0.2579], ["O", "4i", 0, 0.5, 0.2565], ["O", "4l", 0.2781, 0, 0], ["O", "4m", 0.2553, 0, 0.5], ["O", "4n", 0.2486, 0.5, 0], ["O", "4o", 0.2507, 0.5, 0.5], ["O", "8r", 0.2498, 0.2498, 0.2496]], "relaxed_in": "r²SCAN+U (U = 1.7 eV on Mn)", "starting_structure": "a calculated one from the Materials Project"}, "values": {"band_gap_eV": 3.99, "gap_type": null, "least_direct_gap_eV": null, "sizes_of_the_largest_moments_within_atomic_spheres_μB": {"Mn": 4.2}}, "ground_state": {"method": "r²SCAN+U", "program": "dft", "energy_above_hull_meV_per_atom": 90, "band_gap_eV": 3.21, "magnetic_order": "ferromagnetic", "kind_of_order_is_decided_in_this_method": false}, "notes_on_the_results": {"notes": ["The remaining notes are on the crystal's structure and ground state.", "The magnetic order is undecided, since the lowest states are too close to rank with confidence. The spins lie 8.6 Å or more apart and hardly couple, so they would be paramagnetic at all but the lowest temperatures."]}, "run_times": {"this_property": ["HSE06 single point with band energies (64 atoms, 8 k-points, bands at 4 k-points, spin-polarised): 59 s on 32 vCPUs (Intel Xeon)."]}}